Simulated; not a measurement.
{"formula": "AuRhTe4", "space_group": "C2/m", "property": "band gap", "method": {"name": "HSE06, without phonons or spin–orbit coupling, but for the values that name the coupling", "program": "dft", "known_error": "In our tests HSE06 closed several narrow gaps, of up to 0.3 eV, and an optical one of 0.75 eV. A zero can also be false where the real crystal has a lower symmetry."}, "notes": ["The calculation keeps the crystal's symmetry, so it could miss a gap that needs orbitals or charges to order, or atoms to pair."], "caution": "The crystal's structure or ground state is in some doubt; see the notes after the results.", "values": {"band_gap_eV": 0.0, "band_gap_with_spin_orbit_eV": 0.0}, "structure": {"cell": {"a": 12.691, "b": 4.029, "c": 7.208, "beta": 124.33}, "sites": [["Au", "2a", 0, 0, 0], ["Rh", "2d", 0, 0.5, 0.5], ["Te", "4i", 0.1216, 0, 0.7912], ["Te", "4i", 0.3533, 0, 0.6496]], "relaxed_in": "r²SCAN+rVV10", "starting_structure": "a calculated one from the Alexandria database"}, "ground_state": {"method": "r²SCAN+rVV10", "program": "dft", "energy_above_hull_meV_per_atom": 24, "band_gap_eV": 0.0, "band_gap_with_spin_orbit_eV": 0.0, "magnetic_order": "none"}, "notes_on_the_results": {"notes": ["When HSE06 is made self-consistent with spin–orbit coupling, there is still no gap.", "The remaining notes are on the crystal's structure and ground state.", "The crystal lies 24 meV per atom above another structure of this formula, one built by analogy with a form of AuIrTe₄, in space group P2/m."]}, "run_times": {"this_property": ["HSE06 single point with band energies (6 atoms, 108 k-points, bands at 8 k-points): 2.6 min on 16 vCPUs (AMD EPYC).", "HSE06 single point (6 atoms, 108 k-points): 62 s on 16 vCPUs (AMD EPYC).", "r²SCAN+SOC single point with band energies (6 atoms, 192 k-points, with a search for the band edges over many further k-points): 24 s on 16 vCPUs (AMD EPYC).", "HSE06+SOC single point with band energies (6 atoms, 108 k-points, bands at 4 k-points): 2.8 min on 16 vCPUs (AMD EPYC).", "r²SCAN single point, 2 runs (6 atoms): 7 s (72 k-points) and 22 s (576 k-points) on 4 vCPUs (AMD EPYC).", "r²SCAN single point with band energies (6 atoms, 288 k-points, bands at 418 k-points): 13 s on 16 vCPUs (AMD EPYC).", "Together these used 1.9 vCPU-hours."]}}